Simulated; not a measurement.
{"formula": "MoH2Br6", "space_group": "P-1", "property": "effective masses", "method": {"name": "r²SCAN+U+rVV10 without spin–orbit coupling or phonons, as the bare bands' conductivity masses, averaged over each edge's carriers at 300 K", "program": "The DFT code and BoltzTraP2 26.3.1", "known_error": "We have no test on magnets, whose masses depend strongly on the functional and the U."}, "notes": ["A carrier's mass is the harmonic mean over directions.", "The distance to the next band is the least at one k-point, among the states within 0.1 eV of the edge.", "A density-of-states mass is that of one band with both spins which would hold as many carriers.", "The moments are held in their order, which a real crystal may have lost at 300 K. Another order, even of nearly the same energy, can halve or double a heavy mass.", "Values are capped at 50 mₑ. A heavier mass is only rough, and the interpolation's noise can make it far too light.", "These masses can depend strongly on the U, and with the same U two codes differed by a quarter in one of our tests. Real carriers in such a crystal may hop as small polarons, which are left out.", "Coordinates of k are in the reciprocal axes of the conventional cell.", "The remaining notes are on the crystal's structure and ground state.", "r²SCAN+U+rVV10 can choose the wrong magnetic order, or give one to a crystal that really has none."], "caution": "Some of these results are doubtful; see the notes after them.", "structure": {"cell": {"a": 7.685, "b": 7.488, "c": 9.684, "alpha": 90.09, "beta": 78.64, "gamma": 59.34}, "sites": [["Mo", "1a", 0, 0, 0], ["Mo", "1d", 0.5, 0, 0], ["H", "2i", 0.0603, 0.7723, 0.4795], ["H", "2i", 0.2877, 0.0972, 0.6253], ["Br", "2i", 0.1413, 0.663, 0.1178], ["Br", "2i", 0.1318, 0.1517, 0.1729], ["Br", "2i", 0.2419, 0.2654, 0.5398], ["Br", "2i", 0.2658, 0.7352, 0.4676], ["Br", "2i", 0.3678, 0.8507, 0.8243], ["Br", "2i", 0.3637, 0.3372, 0.8826]], "relaxed_in": "r²SCAN+U+rVV10 (U = 2.7 eV on Mo)", "starting_structure": "a calculated one from the Alexandria database"}, "values": {"electron_mass_mₑ": 1.5, "electron_masses_by_direction_mₑ": {"at 3° from the normal to the ac plane": 0.55, "at 16° from a": 7.7, "at 16° from the normal to the ab plane": 8.7}, "electron_density_of_states_mass_mₑ": 1.7, "effective_density_of_conduction_states_at_300_K_per_cm3": 5.7e+19, "conduction_bottom_at": "zone-boundary point k = (0, 0, 0.5)", "distance_to_the_next_conduction_band_of_its_spin_eV": 0.42, "distance_to_the_conduction_bottom_of_the_other_spin_eV": 2.22, "hole_mass_mₑ": 1.6, "hole_masses_by_direction_mₑ": {"along a": 0.89, "at 7° from the normal to the ac plane": 1.3, "normal to the ab plane": "over 50"}, "hole_density_of_states_mass_mₑ": 1.7, "effective_density_of_valence_states_at_300_K_per_cm3": 5.8e+19, "valence_top_at": "zone-boundary point k = (0, 0, 0.5)", "distance_to_the_next_valence_band_of_its_spin_eV": 0.51, "distance_to_the_valence_top_of_the_other_spin_eV": 0.62}, "ground_state": {"method": "r²SCAN+U+rVV10", "program": "dft", "energy_above_hull_meV_per_atom": 66, "magnetic_order": "ferromagnetic", "kind_of_order_is_decided_in_this_method": false}, "notes_on_the_results": {"notes": ["Holes, whose edge lies at the zone-boundary point k = (0, 0, 0.5): 0.89 mₑ along a, 1.33 at 7° from the normal to the ac plane and 2100 normal to the ab plane, with a harmonic mean of 1.59. Their density-of-states mass, that of one band with both spins which would hold as many carriers as all their valleys do, is 1.74 mₑ. At the edge's own wavevector, the next band of its spin lies 0.59 eV lower. Among the states within 0.1 eV of the edge, that vertical distance falls to about 0.51 eV. The other spin's edge lies about 0.62 eV lower.", "The gap of these bands, 0.18 eV, is well under HSE06's, 0.57, so their edges may be other states than the real ones, or have other shapes.", "The remaining notes are on the crystal's structure and ground state.", "The crystal's relaxation moved far from the starting structure.", "The magnetic order is undecided, since the lowest states are too close to rank with confidence.", "A U works against bonds between atoms of Mo or W, and favours moments in their place. In this crystal, atoms of Mo or W have moments, and their polyhedra share edges or faces. Not all such neighbours really bond. But if these do, their moments, their couplings and the gap may be false, and a form with shorter bonds may be more stable.", "The gap in r²SCAN+U+rVV10 may be too narrow, but a U on Mo or W can also open a gap in a crystal that is really a metal."]}, "run_times": {"this_property": ["r²SCAN+U+rVV10 single point with band energies, 6 runs (18 atoms, 256 k-points, spin-polarised): from 30 s (bands at 71 k-points) to 2.4 min (bands at 320 k-points) on 16 vCPUs, summing to 8.3 min.", "BoltzTraP2, band interpolation and Boltzmann transport (18 atoms, 4 bands, 605 irreducible k-points): 8 s on 4 vCPUs (AMD EPYC).", "Together these used 2.2 vCPU-hours."]}}